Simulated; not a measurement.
{"formula": "ZnInAlSe4", "space_group": "I-4", "property": "Seebeck coefficient against doping and temperature", "of": {"carriers": "electrons"}, "method": {"name": "Boltzmann equation at a constant relaxation time, on HSE06's bands with spin–orbit coupling, as our own script fitted them to its levels and r²SCAN's", "program": "The DFT code and BoltzTraP2 26.3.1", "known_error": "In our only tests with gaps over 1 eV in r²SCAN, on three oxides and TiCoSb, whose gaps reach 2.2 eV, it fell short of all 14 measured coefficients, typically by a third."}, "notes": ["BoltzTraP2 interpolated the bands from 185 k-points that symmetry leaves distinct, and misses further points near the edges by about 1 meV.", "Each mass is that of one parabolic band with as many electrons and the same conductivity or Seebeck coefficient.", "The values without an axis are for grains of all orientations side by side.", "While one sign of carrier conducts, the coefficient depends on how the relaxation time changes with energy, and not on its length. The second set of values has scattering in proportion to the density of states, which in doped crystals missed measurements by more, nearly always falling short, and sometimes had the wrong sign.", "Doping only moves the Fermi level in the static crystal's bands, which is crude at 10²¹ per cm³. Phonon drag and polarons are left out, and whether the crystal can be so doped or so heated isn't calculated.", "The remaining notes are on the crystal's structure and ground state.", "The gap in r²SCAN+rVV10 is typically 20 to 30% too narrow, by our tests."], "caution": "Some of these results are doubtful; see the notes after them.", "structure": {"cell": {"a": 5.599, "c": 11.249}, "sites": [["Zn", "2a", 0, 0, 0], ["In", "2c", 0, 0.5, 0.25], ["Al", "2d", 0, 0.5, 0.75], ["Se", "8g", 0.2208, 0.2523, 0.6148]], "relaxed_in": "r²SCAN+rVV10", "starting_structure": "a calculated one from the Alexandria database"}, "values": {"net_doping_per_cm3": [1e+18, 1e+19, 1e+20, 1e+21], "seebeck_coefficient_microvolt_per_K": {"300 K": [-281, -113, -31, null], "600 K": [-373, -188, -69, null], "900 K": [-435, -245, -111, null]}, "seebeck_coefficient_with_scattering_by_density_of_states_microvolt_per_K": {"300 K": [-230, -74, -7, null], "600 K": [-316, -134, -12, null], "900 K": [-368, -178, -27, null]}, "seebeck_coefficient_by_axis_microvolt_per_K": {"a": {"300 K": [-282, -113, -32, null], "600 K": [-374, -189, -71, null], "900 K": [-438, -248, -116, null]}, "c": {"300 K": [-280, -111, -29, null], "600 K": [-370, -184, -62, null], "900 K": [-428, -237, -96, null]}}, "conductivity_over_relaxation_time_1e18_per_ohm_m_s": {"300 K": [0.14, 1.4, 10, null], "600 K": [0.13, 1.3, 9.9, null], "900 K": [0.12, 1.2, 9.4, null]}, "conductivity_over_relaxation_time_by_axis_1e18_per_ohm_m_s": {"a": {"300 K": [0.16, 1.5, 12, null], "600 K": [0.15, 1.4, 11, null], "900 K": [0.14, 1.3, 11, null]}, "c": {"300 K": [0.11, 1.0, 7.3, null], "600 K": [0.1, 0.97, 7.0, null], "900 K": [0.091, 0.87, 6.5, null]}}, "fermi_level_above_the_conduction_band_bottom_eV": {"300 K": [-0.02, 0.08, 0.34, null], "600 K": [-0.09, 0.05, 0.32, null], "900 K": [-0.2, 0.0, 0.3, null]}, "conductivity_mass_in_electron_masses": {"300 K": [0.2, 0.21, 0.28, null], "600 K": [0.21, 0.22, 0.28, null], "900 K": [0.23, 0.24, 0.3, null]}, "seebeck_mass_in_electron_masses": {"300 K": [0.19, 0.19, 0.22, null], "600 K": [0.2, 0.2, 0.25, null], "900 K": [0.21, 0.22, 0.29, null]}, "highest_power_factor_over_relaxation_time_1e10_W_per_m_K2_s": {"300 K": 2.3, "600 K": 8.9, "900 K": 19}, "doping_at_that_power_factor_per_cm3": {"300 K": 2e+20, "600 K": 3e+20, "900 K": 3e+20}, "seebeck_coefficient_at_that_power_factor_microvolt_per_K": {"300 K": -34, "600 K": -65, "900 K": -92}, "with_a_coefficient_of_at_least_100_microvolt_per_K": {"highest_power_factor_over_relaxation_time_1e10_W_per_m_K2_s": {"300 K": 1.7, "600 K": 4.8, "900 K": 15}, "doping_at_that_power_factor_per_cm3": {"300 K": 7e+18, "600 K": 2e+19, "900 K": 2e+20}, "seebeck_coefficient_at_that_power_factor_microvolt_per_K": {"300 K": -131, "600 K": -131, "900 K": -100}}, "gap_of_these_bands_eV": 2.22}, "ground_state": {"method": "r²SCAN+rVV10", "program": "dft", "energy_above_hull_meV_per_atom": 1, "magnetic_order": "none"}, "notes_on_the_results": {"notes": ["The bands are r²SCAN's, corrected by a fit to HSE06's own levels at 40 k-points. Near the edges the fit misses a point that is left out of it by about 2 meV, on average.", "The bands have a gap of 2.22 eV, against a gap of 1.79 eV in r²SCAN with spin–orbit coupling.", "Within 0.3 eV of their bottom, the conduction bands have minima at Γ (one valley).", "A null Seebeck coefficient at one doping is where the Fermi level would lie over 0.5 eV beyond the gap, which wasn't calculated.", "The highest power factor is sought among the dopings of 10¹⁷ to 10²¹ per cm³ that give the coefficient the carriers' own sign, and leave the Fermi level within 0.5 eV of the gap. At 300, 600 and 900 K it is still rising at one of those limits. At 300, 600 and 900 K its coefficient is under 100 μV/K in size, so the carriers' own conduction of heat would leave a poor thermoelectric."]}, "run_times": {"this_property": ["r²SCAN single point, 2 runs (7 atoms): 7 s (4×4×4 k-mesh) and 12 s (245 k-points) on 4 vCPUs (Intel Xeon).", "r²SCAN single point with band energies, 2 runs (7 atoms, 4×4×4 k-mesh): 8 s (bands at 8 k-points) and 14 s (bands at 49 k-points) on 4 vCPUs (Intel Xeon).", "r²SCAN+SOC single point with band energies, 3 runs (7 atoms, 4×4×4 k-mesh): from 19 s (bands at 39 k-points) to 46 s (bands at 130 k-points) on 16 vCPUs (Intel Xeon), summing to 91 s.", "r²SCAN+SOC single point with band energies, 2 runs (7 atoms, 4×4×4 k-mesh): 30 s (bands at 3 k-points) and 30 s (bands at 6 k-points) on 4 vCPUs (Intel Xeon).", "Gaussian-process model of a hybrid's correction to the bands, 3 runs: 1 s each on 4 vCPUs (Intel Xeon), summing to 3 s.", "HSE06+SOC single point with band energies, 2 runs (7 atoms, 3×3×3 k-mesh, light settings): 2.8 min (bands at 19 k-points) and 3.0 min (bands at 15 k-points) on 16 vCPUs (Intel Xeon).", "BoltzTraP2, band interpolation and Boltzmann transport (7 atoms, 10 bands, 185 irreducible k-points): 11 s on 4 vCPUs (Intel Xeon).", "BoltzTraP2, band interpolation and search for valleys (7 atoms, 10 bands, 185 irreducible k-points): 10 s on 4 vCPUs (Intel Xeon).", "Together these used 2.1 vCPU-hours."]}}